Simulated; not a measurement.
{"formula": "C14H12O8SZn", "space_group": "P2/c", "property": "electric field gradients and quadrupole couplings", "method": {"name": "r²SCAN+rVV10", "program": "dft", "known_error": "In our tests on 74 crystals, 83 quadrupole couplings of various elements lay typically 10% from the measured ones, and within 25% four times in five, though small ones can be far off."}, "notes": ["The gradients are for atoms at rest. Vzz is the tensor's principal value of largest size. A coupling is the size of eQVzz/h, for the isotope's tabulated quadrupole moment Q (Stone, IAEA, INDC(NDS)-0833, 2021). A site's number counts its element's sites in the structure's order.", "Our tests had no ²H. Where water or a CH₃, NH₃ or NH₄ group turns, a measured coupling is an average, and can be far smaller.", "The remaining notes are on the crystal's structure and ground state.", "The gap in r²SCAN+rVV10 is typically 20 to 30% too narrow, by our tests."], "caution": "Some of these results are doubtful; see the notes after them.", "structure": {"cell": {"a": 13.032, "b": 4.922, "c": 12.026, "beta": 116.23}, "sites": [["Zn", "2e", 0, 0.0423, 0.25], ["H", "4g", 0.0712, 0.2388, 0.6028], ["H", "4g", 0.0992, 0.4001, 0.7302], ["H", "4g", 0.1357, 0.3251, 0.1149], ["H", "4g", 0.2879, 0.0094, 0.2502], ["H", "4g", 0.3236, 0.4887, 0.9057], ["H", "4g", 0.4751, 0.1747, 0.039], ["C", "4g", 0.1346, 0.3642, 0.4292], ["C", "4g", 0.2117, 0.2976, 0.1014], ["C", "4g", 0.2222, 0.4341, 0.0053], ["C", "4g", 0.2958, 0.118, 0.176], ["C", "4g", 0.316, 0.3846, 0.981], ["C", "4g", 0.39, 0.0762, 0.1524], ["C", "4g", 0.4008, 0.2065, 0.0555], ["O", "4g", 0.0711, 0.229, 0.6854], ["O", "4g", 0.0688, 0.2531, 0.4659], ["O", "4g", 0.1287, 0.3059, 0.3223], ["O", "4g", 0.4567, 0.2917, 0.8245], ["S", "2f", 0.5, 0.8542, 0.25]], "relaxed_in": "r²SCAN+rVV10", "starting_structure": "a measured one from the Crystallography Open Database"}, "values": {"sites": {"Zn": {"Vzz_1e21_V_per_m2": 8.17, "asymmetry": 0.06, "Vzz_axis": "at 67° to its shortest bond (to O)", "isotope": "67Zn", "quadrupole_coupling_size_MHz": 24.1, "highest_NQR_line_MHz": 7.23}, "H1": {"Vzz_1e21_V_per_m2": 2.83, "asymmetry": 0.17, "isotope": "2H", "quadrupole_coupling_size_MHz": 0.195, "highest_NQR_line_MHz": 0.155}, "H2": {"Vzz_1e21_V_per_m2": 3.39, "asymmetry": 0.16, "isotope": "2H", "quadrupole_coupling_size_MHz": 0.234, "highest_NQR_line_MHz": 0.185}, "H3": {"Vzz_1e21_V_per_m2": 2.88, "asymmetry": 0.04, "isotope": "2H", "quadrupole_coupling_size_MHz": 0.199, "highest_NQR_line_MHz": 0.151}, "H4": {"Vzz_1e21_V_per_m2": 2.84, "asymmetry": 0.04, "isotope": "2H", "quadrupole_coupling_size_MHz": 0.196, "highest_NQR_line_MHz": 0.149}, "H5": {"Vzz_1e21_V_per_m2": 2.84, "asymmetry": 0.04, "isotope": "2H", "quadrupole_coupling_size_MHz": 0.196, "highest_NQR_line_MHz": 0.149}, "H6": {"Vzz_1e21_V_per_m2": 2.87, "asymmetry": 0.04, "isotope": "2H", "quadrupole_coupling_size_MHz": 0.199, "highest_NQR_line_MHz": 0.151}, "C1": {"Vzz_1e21_V_per_m2": 3.83, "asymmetry": 0.47}, "C2": {"Vzz_1e21_V_per_m2": 3.34, "asymmetry": 0.08}, "C3": {"Vzz_1e21_V_per_m2": 2.48, "asymmetry": 0.58}, "C4": {"Vzz_1e21_V_per_m2": 3.2, "asymmetry": 0.22}, "C5": {"Vzz_1e21_V_per_m2": 3.4, "asymmetry": 0.11}, "C6": {"Vzz_1e21_V_per_m2": -2.33, "asymmetry": 0.42}, "C7": {"Vzz_1e21_V_per_m2": 3.22, "asymmetry": 0.18}, "O1": {"Vzz_1e21_V_per_m2": -14.6, "asymmetry": 0.52, "isotope": "17O", "quadrupole_coupling_size_MHz": 9.03, "highest_NQR_line_MHz": 2.59}, "O2": {"Vzz_1e21_V_per_m2": -11.8, "asymmetry": 0.57, "isotope": "17O", "quadrupole_coupling_size_MHz": 7.29, "highest_NQR_line_MHz": 2.07}, "O3": {"Vzz_1e21_V_per_m2": 10.1, "asymmetry": 0.81, "isotope": "17O", "quadrupole_coupling_size_MHz": 6.26, "highest_NQR_line_MHz": 1.71}, "O4": {"Vzz_1e21_V_per_m2": 11.9, "asymmetry": 0.21, "isotope": "17O", "quadrupole_coupling_size_MHz": 7.38, "highest_NQR_line_MHz": 2.2}, "S": {"Vzz_1e21_V_per_m2": 0.84, "asymmetry": 0.92, "isotope": "33S", "quadrupole_coupling_size_MHz": 1.41, "highest_NQR_line_MHz": 0.797}}}, "ground_state": {"method": "r²SCAN+rVV10", "program": "dft", "energy_above_hull_meV_per_atom": 194, "magnetic_order": "none"}, "notes_on_the_results": {"notes": ["Where the asymmetry is near 1, Vzz's sign and axis say little."]}, "run_times": {"this_property": ["r²SCAN+rVV10 single point with electric field gradients (72 atoms, 60 k-points): 24 s on 16 vCPUs (AMD EPYC)."]}}